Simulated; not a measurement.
{"formula": "BaLa2Ag3", "space_group": "P4/mmm", "property": "orbital make-up of the electronic states", "method": {"name": "r²SCAN, with Löwdin's projections of the states", "program": "our DFT code", "known_error": "In our tests on 61 crystals, our DFT code and VASP agreed within 0.05 eV on a centre and 1 point on a share nine times in ten, but another choice of orbitals often changes a share by 10 to 60% of itself, and typically moves a centre by 0.1 eV, or by 0.3 for an early metal's d and 0.7 for a metal's p."}, "notes": ["Our DFT code projects the states on free atoms' orbitals, made orthogonal by Löwdin's method, and our own script averages over energy, so counts and shares are approximate.", "A shell's centre is the mean energy of the middle 80% of its filled states, over all its element's atoms, and its marks are the means around their 10% and 90% points. Its count includes its share of the bonds, so a formally empty shell has one too.", "Energies are from the Fermi level, and states are counted down to −12 eV, or −17 for Ba 5p and La 5d. A shell may have gaps between its marks, so its centre is a mean and needn't be a level. Weight in a distant band can pull a mark far out, and the centre too.", "Densities of states are of both spins, and are converged to about 5%, except beside narrow peaks and in dips. Those at the Fermi level are averaged over about 0.1 eV, so beside a steep edge they take in its tail.", "The rest of the states lies in shells that aren't named, such as most elements' outer s, or in no orbital, as between the atoms. Most metals' empty p shells aren't projected on, so their neighbours' counts and shares take in part of that weight.", "The empty d shell of Ba is projected on for the shares, and not for the counts.", "The d shells of Ba and La are wide enough to take in part of the neighbours' states, so their weight in the filled states and at the Fermi level can be too high.", "The f shell of La is empty in the free atom, so its count is mixed in from other states, and its weight in the filled states and at the Fermi level depends much on the projection.", "These states are calculated without spin–orbit coupling, which would split Ba 5p."], "structure": {"cell": {"a": 3.909, "c": 11.664}, "sites": [["Ba", "1a", 0, 0, 0], ["La", "2g", 0, 0, 0.3391], ["Ag", "1d", 0.5, 0.5, 0.5], ["Ag", "2h", 0.5, 0.5, 0.1985]], "relaxed_in": "r²SCAN", "starting_structure": "a calculated one from the Alexandria database"}, "values": {"filled_shells": {"Ba 5p": {"electrons_per_atom": 6.0, "centre_eV": -14.34, "lower_mark_eV": -14.7, "upper_mark_eV": -14.0}, "La 5d": {"electrons_per_atom": 2.4, "centre_eV": -1.71, "lower_mark_eV": -5.0, "upper_mark_eV": -0.2}, "La 4f": {"electrons_per_atom": 0.1, "centre_eV": -1.63, "lower_mark_eV": -5.1, "upper_mark_eV": -0.1}, "Ag 4d": {"electrons_per_atom": 9.8, "centre_eV": -5.01, "lower_mark_eV": -5.3, "upper_mark_eV": -4.7}}, "states_at_the_fermi_level_per_eV_per_atom": 0.89, "mean_states_per_eV_per_atom_in_ranges_from_the_fermi_level": {"−1.5 to 0 eV": 0.55, "−0.3 to 0 eV": 0.76, "0 to 0.3 eV": 0.88, "0 to 1.5 eV": 1.21}, "shares_at_the_fermi_level_percent": {"La 5d": 50, "Ba 5d": 16, "La 4f": 5, "Ag 4d": 4, "the rest": 25}, "states_at_the_fermi_level_per_eV_per_atom_of_its_element": {"Ba 5d": 0.86, "La 5d": 1.33, "La 4f": 0.15, "Ag 4d": 0.07}}, "ground_state": {"method": "r²SCAN", "program": "our DFT code", "energy_above_hull_meV_per_atom": 23, "magnetic_order": "none"}, "notes_on_the_results": {"notes": ["Within 1.5 eV of the Fermi level the density of states, per eV and atom and averaged over about 0.1 eV, is highest (2.90) at the upper end of that range. Within 1.5 eV of the Fermi level it is lowest (0.099) at the lower end of that range."]}, "run_times": {"this_property": ["Our DFT code, r²SCAN single point with density of states, 2 runs (6 atoms, 243 k-points, 1,734-point k-mesh for the density of states): 38 to 39 s each on 4 vCPUs (AMD EPYC).", "Of these, the runs added for the analysis of the shells (methods run: r²SCAN) used 2.5 vCPU-minutes.", "Of these, the runs added for the analysis of the Fermi level (methods run: r²SCAN) used 2.6 vCPU-minutes.", "A calculation may also rest on runs that weren't added for it."]}}